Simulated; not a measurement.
{"formula": "K3Cu2PdBr9", "space_group": "P-3m1", "property": "optical response and colour of a metal", "method": {"name": "r²SCAN+U+rVV10 (U = 3 eV on Cu)", "program": "dft", "known_error": "In our tests on 21 metals, its reflectance near 633 nm missed the measured one by 4 percentage points in the median, but by 19 to 28 in copper, TiN and AuAl₂, and in an earlier test by 38 in VN."}, "notes": ["The spectrum is that of independent particles, without local fields or spin–orbit coupling. The free electrons' damping isn't calculated, but taken as 0.1 eV. The transitions between bands are smeared by 0.1 eV, and their lifetimes, which would smooth peaks and dips, are left out.", "A reflectance is a flat surface's at normal incidence, and the colour is that of its mirror reflection in daylight. They and ε are means over polarisations. The film is free-standing and has that mean ε, and the sunlight is AM1.5G. The sphere is far smaller than the wavelength, and a value for a range is a mean over photon energy. The dip is the lowest clear local minimum from 390 to 750 nm, and its place is only rough.", "The lowest plasmon is taken as the first energy at which ε₁ rises through zero with an ε₂ under 2, or under 5 if that zero is sharp. The strongest peak of energy loss can lie far higher."], "caution": "The crystal's structure or ground state is in some doubt; see the notes after the results.", "values": {"unscreened_plasma_energy_of_free_electrons_eV": 1.81, "polarisation_of_plasmon_and_onset": "none, as they are those of the mean ε", "lowest_plasmon_eV": 2.54, "interband_onset_eV": null, "width_of_clear_window_above_plasmon_eV": 0.0, "reflectance_percent": {"450 nm": 7, "550 nm": 32, "633 nm": 43, "650 nm": 45}, "permittivity_at_633_nm": {"ε1": -2.0, "ε2": 3.2}, "dip_in_reflectance": {"wavelength_nm": 420, "reflectance_percent": 2}, "interband_ε2": {"0.5 eV": 23, "0.75 eV": 23, "1 eV": 13, "1.25 eV": 8.7, "1.5 eV": 6.1, "2 eV": 2.9, "3 eV": 0.63, "5 eV": 1.2}, "plasmonic_quality_−ε1/ε2_at_633_nm": 0.63, "colour_CIELAB": {"L*": 63, "a*": -3, "b*": 46, "C*": 46}, "sunlight_absorbed_by_an_opaque_piece_percent": 61, "daylight_through_a_10_nm_film_percent": 78, "width_of_hyperbolic_range_eV": 0.0, "absorption_of_a_small_sphere_in_water_um2_per_um3": {"400 to 700 nm": 30, "700 to 1350 nm": 19}, "mean_interband_ε2_from_800_to_2500_nm": 14}, "structure": {"cell": {"a": 7.244, "c": 8.811}, "sites": [["K", "1a", 0, 0, 0], ["K", "2d", "1/3", "2/3", 0.3236], ["Cu", "2d", "1/3", "2/3", 0.8404], ["Pd", "1b", 0, 0, 0.5], ["Br", "3e", 0.5, 0, 0], ["Br", "6i", 0.1659, 0.8341, 0.6658]], "relaxed_in": "r²SCAN+U+rVV10 (U = 3 eV on Cu)", "starting_structure": "a calculated one from the Alexandria database"}, "ground_state": {"method": "r²SCAN+U+rVV10", "program": "dft", "energy_above_hull_meV_per_atom": 26, "magnetic_order": "none"}, "notes_on_the_results": {"notes": ["The mean ε₁ first rises through zero at 0.38 eV, but with an ε₂ of 27 that is too damped to count as a plasmon. The lowest zero that is sharp, or has little loss, is the plasmon at 2.54 eV. By axis, the lowest plasmons are: 2.45 eV (a zero at 0.38 eV is too damped) across c and 2.68 eV (a zero at 0.38 eV is too damped) along c.", "Up to 8 eV, the mean ε₂ of the transitions between bands has a local peak of 1.3 at 4.8 eV. It is already over 1 at 0.3 eV, the lowest energy that is looked at, so no onset is given. But it falls under 1 higher up. Counting only energies below 5 eV, it stays there longest from 2.67 eV, and that stretch ends at 3.92 eV. It is over 1 at the plasmon, so no clear window, in which it would stay under 1, opens there.", "At 633 nm, depending on the polarisation, it reflects 40% across c and 50% along c, a contrast of 9 points by the unrounded values.", "Between 0.5 and 5 eV, a small sphere of it in water absorbs with its most prominent peak at 1.96 eV, where its cross-section for each volume is 53 μm² per μm³ and ε is −2.7 + 3.4i for the polarisation that absorbs most. The sphere's plasmon needs ε₁ near −3.5 and a small ε₂.", "From 0.47 eV to 0.78 eV, ε₁ is negative for one polarisation and positive for another, and that is the widest of several such stretches. But to count as hyperbolic it has to be larger in size than ε₂ in both, and no such range is 0.05 eV wide. Within that stretch it comes nearest at 0.56 eV, where ε is −3.7 + 26i across c and 14 + 21i along c.", "The remaining notes are on the crystal's structure and ground state.", "The crystal comes out as a metal with its U, which suits insulators: a U favours moments, and an order of charges or orbitals that would open a gap can be missed."]}, "run_times": {"this_property": ["r²SCAN+U+rVV10 single point with independent-particle optics (15 atoms, 288 k-points, 189 bands, k·p interpolation between the k-points): 72 s on 16 vCPUs (Intel Xeon)."]}}